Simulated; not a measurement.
{"formula": "ZnO", "space_group": "P6_3mc", "property": "the band gap as a Kohn–Sham gap plus an explicit derivative discontinuity", "method": {"name": "the GLLB-SC potential, starting from the crystal as relaxed in r²SCAN", "program": "GPAW 26.7.0", "run_in": "GLLB-SC", "in_general": "Kuisma and colleagues' potential (2010) models exact exchange, and jumps when an electron is added. It runs self-consistently on the ground state's structure, in any antiferromagnetic order, without spin–orbit coupling. Against measured gaps (Tran and Blaha's list, 2017), at measured cells, ours err by 0.35 eV without bias for 29 common s–p semiconductors. They average 0.8 eV too high for 19 wide-gap insulators, and 0.9 too low for four copper(I) compounds. GPAW gives the levels and the discontinuity, and our own scripts find the band edges. Any check in JDFTx uses pseudopotentials from an atomic solver of our own, since it can't read GPAW's files."}, "values": {"band_gap_in_GLLB-SC_in_eV": 2.33, "excess_of_the_least_direct_gap_over_the_band_gap_in_GLLB-SC_in_eV": 0}, "structure": {"cell": {"a": 3.236, "c": 5.21}, "sites": [["Zn", "2b", "1/3", "2/3", 0], ["O", "2b", "1/3", "2/3", 0.3798]], "relaxed_in": "r²SCAN", "starting_structure": "a measured one from the Crystallography Open Database"}, "notes_on_the_results": {"notes": ["Band gap in GLLB-SC, by GPAW, on the structure that r²SCAN gave: 2.33 eV, direct, at Γ.", "The Kohn–Sham levels lie 1.60 eV apart, and the derivative discontinuity raises the empty ones by 0.73 eV.", "Band gap in r²SCAN itself, by our DFT code in the ground state: 1.24 eV, direct, at Γ."]}, "run_times": {"this_calculation": ["GPAW, GLLB-SC ground state and band-edge search (4 atoms, 245 k-points): 21 s on 16 vCPUs (AMD EPYC)."]}}